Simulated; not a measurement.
{"formula": "C16H28Cl2F6P2Pd", "space_group": "P-1", "property": "orbital make-up of the electronic states", "method": {"name": "r²SCAN+rVV10, with Löwdin's projections of the states", "program": "our DFT code", "known_error": "In our tests on 61 crystals, our DFT code and VASP agreed within 0.05 eV on a centre and 1 point on a share nine times in ten, but another choice of orbitals often changes a share by 10 to 60% of itself, and typically moves a centre by 0.1 eV, or by 0.3 for an early metal's d and 0.7 for a metal's p."}, "notes": ["Our DFT code projects the states on free atoms' orbitals, made orthogonal by Löwdin's method, and our own script averages over energy, so counts and shares are approximate.", "A shell's centre is the mean energy of the middle 80% of its filled states, over all its element's atoms, and its marks are the means around their 10% and 90% points. Its count includes its share of the bonds, so a formally empty shell has one too.", "Energies are from the valence-band top, and states are counted down to −12 eV. A shell may have gaps between its marks, so its centre is a mean and needn't be a level. Weight in a distant band can pull a mark far out, and the centre too.", "The shares of the highest filled and the lowest empty state are means over any states that are degenerate with them. Those within 0.3 eV can differ, since a flatter band nearby can outweigh that state.", "The rest of the states lies in shells that aren't named, such as most elements' outer s, or in no orbital, as between the atoms. Most metals' empty p shells aren't projected on, so their neighbours' counts and shares take in part of that weight.", "The remaining notes are on the crystal's structure and ground state.", "In a crystal of molecules, the gap in r²SCAN+rVV10 was typically 35 to 45% narrower than by G₀W₀ in our tests."], "caution": "Some of these results are doubtful; see the notes after them.", "values": {"filled_shells": {"Pd 4d": {"electrons_per_atom": 9.0, "centre_eV": -1.8, "lower_mark_eV": -4.2, "upper_mark_eV": -0.2}, "C 2p": {"electrons_per_atom": 2.9, "centre_eV": -4.68, "lower_mark_eV": -8.5, "upper_mark_eV": -2.1}, "P 3p": {"electrons_per_atom": 2.7, "centre_eV": -3.89, "lower_mark_eV": -8.2, "upper_mark_eV": -0.8}, "H 1s": {"electrons_per_atom": 0.7, "centre_eV": -4.54, "lower_mark_eV": -8.6, "upper_mark_eV": -2.7}, "Cl 3p": {"electrons_per_atom": 5.5, "centre_eV": -1.67, "lower_mark_eV": -3.8, "upper_mark_eV": -0.1}, "F 2p": {"electrons_per_atom": 5.1, "centre_eV": -6.85, "lower_mark_eV": -10.0, "upper_mark_eV": -4.2}}, "shares_within_0.3_eV_of_the_valence_band_top_percent": {"Cl 3p": 54, "Pd 4d": 37, "C 2p": 6, "F 2p": 2, "the rest": 1}, "shares_within_0.3_eV_of_the_conduction_band_bottom_percent": {"Pd 4d": 34, "Cl 3p": 27, "P 3p": 17, "C 2p": 5, "H 1s": 2, "F 2p": 2, "the rest": 14}, "shares_of_the_highest_filled_state_percent": {"Cl 3p": 51, "Pd 4d": 46, "C 2p": 2, "the rest": 1}, "shares_of_the_lowest_empty_state_percent": {"Pd 4d": 33, "Cl 3p": 26, "P 3p": 17, "C 2p": 6, "H 1s": 2, "F 2p": 2, "the rest": 14}}, "structure": {"cell": {"a": 8.051, "b": 8.07, "c": 9.014, "alpha": 81.79, "beta": 77.78, "gamma": 70.93}, "sites": [["Pd", "1a", 0, 0, 0], ["C", "2i", 0.0883, 0.216, 0.6426], ["C", "2i", 0.068, 0.6578, 0.3381], ["C", "2i", 0.2158, 0.3752, 0.9086], ["C", "2i", 0.2436, 0.788, 0.6468], ["C", "2i", 0.3342, 0.2096, 0.8319], ["C", "2i", 0.3478, 0.8891, 0.6999], ["C", "2i", 0.4549, 0.2529, 0.6871], ["C", "2i", 0.4722, 0.7726, 0.8062], ["P", "2i", 0.195, 0.0829, 0.7959], ["H", "2i", 0.1296, 0.4639, 0.833], ["H", "2i", 0.133, 0.3439, 1.0142], ["H", "2i", 0.1617, 0.8666, 0.5642], ["H", "2i", 0.1555, 0.7445, 0.7426], ["H", "2i", 0.2995, 0.4459, 0.9351], ["H", "2i", 0.3379, 0.6719, 0.5936], ["H", "2i", 0.3774, 0.3301, 0.6008], ["H", "2i", 0.3962, 0.731, 0.9123], ["H", "2i", 0.4164, 0.1229, 0.9115], ["H", "2i", 0.4276, 0.939, 0.6007], ["H", "2i", 0.4406, 0.1619, 0.1658], ["H", "2i", 0.4427, 0.3446, 0.2507], ["H", "2i", 0.4689, 0.6692, 0.2853], ["H", "2i", 0.4484, 0.8646, 0.3611], ["Cl", "2i", 0.19, 1.0011, 0.1589], ["F", "2i", 0.1721, 0.1875, 0.497], ["F", "2i", 0.1461, 0.5628, 0.4497], ["F", "2i", 0.1637, 0.6123, 0.2049]], "relaxed_in": "r²SCAN+rVV10", "starting_structure": "a measured one from the Crystallography Open Database"}, "ground_state": {"method": "r²SCAN+rVV10", "program": "our DFT code", "energy_above_hull_meV_per_atom": 191, "magnetic_order": "none"}, "notes_on_the_results": {"notes": ["What a shell has below the lowest energy that is counted, as in the 2s bands of N, O and F, is left out, so its count can be short. That limit may run through a band here, so the marks and centres of F 2p may depend on it.", "The remaining notes are on the crystal's structure and ground state.", "Its volume ends 6% smaller than in the measured structure from which it began. The calculation leaves out thermal and zero-point expansion."]}, "run_times": {"this_property": ["Our DFT code, r²SCAN+rVV10 single point with density of states (55 atoms, 48 k-points, 448-point k-mesh for the density of states): 80 s on 16 vCPUs (AMD EPYC)."]}}